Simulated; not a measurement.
{"formula": "Y2O3", "space_group": "Pbca", "property": "spin–orbit splittings at the band edges", "method": {"name": "r²SCAN with spin–orbit coupling", "program": "dft", "known_error": "In our tests on 11 semiconductors with no atom heavier than tellurium, r²SCAN's split-off energies were typically 5% under the measured ones (in Carrier and Wei, arXiv:cond-mat/0403409), while its gaps are usually too narrow, and its spin splittings have had only one test against measurement (Sakano et al., arXiv:1205.3005)."}, "notes": ["The bands, and so the gap, were made self-consistent with spin–orbit coupling, with no atom moved.", "The crystal has an inversion, which with time reversal keeps every level twofold, so no band's spins are split.", "Coordinates of k are in the reciprocal axes of the conventional cell.", "The remaining notes are on the crystal's structure and ground state.", "The gap in r²SCAN is typically 20 to 30% too narrow, by our tests."], "caution": "The crystal's structure or ground state is in some doubt; see the notes after the results.", "values": {"r²SCAN_gap_without_the_coupling_eV": 5.15, "r²SCAN_gap_with_the_coupling_eV": 5.15, "valence_top_at": "near k = (0, 0.33, 0)", "conduction_bottom_at": "Γ", "valence_spin_splitting_meV": 0, "valence_spin_splitting_coefficient_α_eV_Å": 0, "conduction_spin_splitting_meV": 0, "conduction_spin_splitting_coefficient_α_eV_Å": 0}, "measured": ["Measured on Y2O3 (Ia-3): band gap 5.6 eV (approximate).", "Measured on Y2O3 (cubic, Ia-3): band gap 5.6 eV.", "Measured on Y2O3 (Ia-3): optical gap 5.61 eV (polycrystal, Tauc analysis of the UV absorption edge)."], "structure": {"cell": {"a": 5.775, "b": 5.945, "c": 16.665}, "sites": [["Y", "8c", 0.0022, 0.2079, 0.0705], ["Y", "8c", 0.0049, 0.2391, 0.8176], ["O", "8c", 0.1421, 0.6578, 0.5528], ["O", "8c", 0.1448, 0.1248, 0.2005], ["O", "8c", 0.2075, 0.5184, 0.875]], "relaxed_in": "r²SCAN", "starting_structure": "a calculated one from the Materials Project"}, "ground_state": {"method": "r²SCAN", "program": "dft", "energy_above_hull_meV_per_atom": 58, "magnetic_order": "none"}, "notes_on_the_results": {"notes": ["Without the coupling, neither edge is a threefold level that lies clear of the other bands, so no split-off energy is given.", "The remaining notes are on the crystal's structure and ground state.", "The crystal lies 58 meV per atom above another structure of this formula, a measured one (COD 1513300) in space group Ia-3."]}, "run_times": {"this_property": ["r²SCAN+SOC single point with band energies (40 atoms, 18 k-points, with a search for the band edges over many further k-points): 41 s on 16 vCPUs (AMD EPYC)."]}}